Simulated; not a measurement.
{"formula": "Li2CrP2O7", "space_group": "P2_1", "property": "band gap", "method": {"name": "HSE06, without phonons or spin–orbit coupling", "program": "dft", "known_error": "In our tests on 44 magnetic insulators of 3d metals, HSE06 missed the measured gap, mostly an edge of absorption, by 0.7 eV on average, and was usually too wide."}, "notes": ["Excitations within a partly filled d shell can absorb light far below this gap.", "Coordinates of k are in the reciprocal axes of the conventional cell.", "The remaining notes are on the crystal's structure and ground state.", "r²SCAN+U can choose the wrong magnetic order, or give one to a crystal that really has none."], "caution": "The crystal's structure or ground state is in some doubt; see the notes after the results.", "values": {"band_gap_eV": 4.4, "gap_type": "direct", "valence_top_at": "zone-boundary point k = (0.5, 0, −0.5)", "conduction_bottom_at": "zone-boundary point k = (0.5, 0, −0.5)", "least_direct_gap_eV": 4.4, "sizes_of_the_largest_moments_within_atomic_spheres_μB": {"Cr": 3.11}}, "structure": {"cell": {"a": 5.279, "b": 8.479, "c": 7.025, "beta": 110.07}, "sites": [["Li", "2a", 0.0864, 0, 0.3655], ["Li", "2a", 0.26, 0.824, 0.0988], ["Cr", "2a", 0.042, 0.1422, 0.7323], ["P", "2a", 0.3264, 0.4378, 0.0706], ["P", "2a", 0.3328, 0.3423, 0.4783], ["O", "2a", 0.1283, 0.3567, 0.8824], ["O", "2a", 0.1379, 0.4762, 0.4713], ["O", "2a", 0.2037, 0.5941, 0.1042], ["O", "2a", 0.2233, 0.1868, 0.526], ["O", "2a", 0.3323, 0.3188, 0.2511], ["O", "2a", 0.3836, 0.873, 0.383], ["O", "2a", 0.3921, 0.9532, 0.934]], "relaxed_in": "r²SCAN+U (U = 1 eV on Cr)", "starting_structure": "a calculated one from the Materials Project"}, "ground_state": {"method": "r²SCAN+U", "program": "dft", "energy_above_hull_meV_per_atom": 45, "band_gap_eV": 2.55, "magnetic_order": "ferromagnetic", "kind_of_order_is_decided_in_this_method": false}, "notes_on_the_results": {"notes": ["Both edges belong to the majority spin.", "The remaining notes are on the crystal's structure and ground state.", "Another structure of this formula, one from the Materials Project in space group C2/c, lies 23 meV per atom below the crystal.", "The magnetic order is undecided, since the lowest states are too close to rank with confidence.", "The gap depends on the order: in r²SCAN+U and on the same k-points, another state, with opposed spins and no net moment, has a gap that is 0.12 eV wider."]}, "run_times": {"this_property": ["HSE06 single point with band energies (24 atoms, 36 k-points, bands at 7 k-points, spin-polarised): 41 s on 16 vCPUs (AMD EPYC)."]}}